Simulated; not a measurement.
{"formula": "La8SiBi3Te4", "space_group": "R-3m", "property": "electric field gradients and quadrupole couplings", "method": {"name": "r²SCAN+rVV10", "program": "dft", "known_error": "In our tests on 74 crystals, 83 quadrupole couplings of various elements lay typically 10% from the measured ones, and within 25% four times in five, though small ones can be far off."}, "notes": ["The gradients are for atoms at rest. Vzz is the tensor's principal value of largest size. A coupling is the size of eQVzz/h, for the isotope's tabulated quadrupole moment Q (Stone, IAEA, INDC(NDS)-0833, 2021, and for Bi arXiv:2503.19488). A site's number counts its element's sites in the structure's order. The gradients are calculated with harder PAW data than usual, which can change the gradients at elements other than Bi by about a tenth.", "Spin–orbit coupling is left out, which can move the gradients at and beside Bi and Te. In our tests it moved some heavy elements' by next to nothing, and Bi's in Bi₂Se₃ by over half."], "caution": "Some of these results are doubtful; see the notes after them.", "structure": {"cell": {"a": 9.211, "c": 22.508}, "sites": [["La", "6c", 0, 0, 0.2509], ["La", "18h", 0.1593, 0.8407, 0.079], ["Si", "3a", 0, 0, 0], ["Bi", "9e", 0.5, 0, 0], ["Te", "3b", 0, 0, 0.5], ["Te", "9d", 0.5, 0, 0.5]], "relaxed_in": "r²SCAN+rVV10", "starting_structure": "a guess, made by putting other elements into a known structure and scaling its cell"}, "values": {"sites": {"La1": {"Vzz_1e21_V_per_m2": 0.1, "asymmetry": 0.0, "isotope": "139La", "quadrupole_coupling_size_MHz": 0.494, "highest_NQR_line_MHz": 0.106}, "La2": {"Vzz_1e21_V_per_m2": -1.46, "asymmetry": 0.12, "isotope": "139La", "quadrupole_coupling_size_MHz": 7.28, "highest_NQR_line_MHz": 1.56}, "Si": {"Vzz_1e21_V_per_m2": 0.33, "asymmetry": 0.0}, "Bi": {"Vzz_1e21_V_per_m2": 4.27, "asymmetry": 0.45, "Vzz_axis": "at 42° to its shortest bond (to La)", "isotope": "209Bi", "quadrupole_coupling_size_MHz": 43.6, "highest_NQR_line_MHz": 7.14}, "Te1": {"Vzz_1e21_V_per_m2": -2.52, "asymmetry": 0.0}, "Te2": {"Vzz_1e21_V_per_m2": 1.91, "asymmetry": 0.75}}}, "ground_state": {"method": "r²SCAN+rVV10", "program": "dft", "energy_above_hull_meV_per_atom": 14, "magnetic_order": "none"}, "notes_on_the_results": {"notes": ["By Löwdin's projections, Bi's p orbital along the axis of Vzz holds 1.29 electrons, and the two across it 1.28 each on average. These counts move charge from anions to cations, so they compare only between sites with like neighbours, and to about 0.03 electron. In our tests an imbalance of under 0.2 electron followed the gradient poorly.", "At La1, La2, Si, Te1 and Te2, a coarser mesh of k-points may change the gradient by up to a quarter, or by 0.04 × 10²¹ V/m² where it is small."]}, "run_times": {"this_property": ["r²SCAN+rVV10 single point with electric field gradients, 2 runs (16 atoms, 800 eV cutoff): 69 s (6×6×6 k-mesh) and 2.0 min (7×7×7 k-mesh) on 16 vCPUs (Intel Xeon).", "r²SCAN+rVV10 single point (16 atoms, 432 k-points): 27 s on 16 vCPUs (AMD EPYC).", "Together these used 58 vCPU-minutes."]}}